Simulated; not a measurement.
{"formula": "Mg5In2Ga2", "space_group": "Cmce", "property": "orbital make-up of the electronic states", "method": {"name": "r²SCAN, with Löwdin's projections of the states", "program": "our DFT code", "known_error": "In our tests on 61 crystals, our DFT code and VASP agreed within 0.05 eV on a centre and 1 point on a share nine times in ten, but another choice of orbitals often changes a share by 10 to 60% of itself, and typically moves a centre by 0.1 eV, or by 0.3 for an early metal's d and 0.7 for a metal's p."}, "notes": ["Our DFT code projects the states on free atoms' orbitals, made orthogonal by Löwdin's method, and our own script averages over energy, so counts and shares are approximate.", "A shell's centre is the mean energy of the middle 80% of its filled states, over all its element's atoms, and its marks are the means around their 10% and 90% points. Its count includes its share of the bonds, so a formally empty shell has one too.", "Energies are from the Fermi level, and states are counted down to −17 eV. A shell may have gaps between its marks, so its centre is a mean and needn't be a level. Weight in a distant band can pull a mark far out, and the centre too.", "Densities of states are of both spins, and are converged to about 5%, except beside narrow peaks and in dips. Those at the Fermi level are averaged over about 0.1 eV, so beside a steep edge they take in its tail.", "The rest of the states lies in shells that aren't named, such as most elements' outer s, or in no orbital, as between the atoms. Most metals' empty p shells aren't projected on, so their neighbours' counts and shares take in part of that weight.", "These states are calculated without spin–orbit coupling, which would split In 5p."], "values": {"filled_shells": {"In 5s": {"electrons_per_atom": 1.6, "centre_eV": -5.18, "lower_mark_eV": -7.5, "upper_mark_eV": -1.7}, "In 5p": {"electrons_per_atom": 2.7, "centre_eV": -2.33, "lower_mark_eV": -5.8, "upper_mark_eV": -0.4}, "Ga 4s": {"electrons_per_atom": 1.5, "centre_eV": -6.43, "lower_mark_eV": -9.1, "upper_mark_eV": -2.0}, "Ga 4p": {"electrons_per_atom": 3.3, "centre_eV": -2.69, "lower_mark_eV": -6.4, "upper_mark_eV": -0.5}}, "states_at_the_fermi_level_per_eV_per_atom": 0.42, "mean_states_per_eV_per_atom_in_ranges_from_the_fermi_level": {"−1.5 to 0 eV": 0.41, "−0.3 to 0 eV": 0.4, "0 to 0.3 eV": 0.41, "0 to 1.5 eV": 0.32}, "shares_at_the_fermi_level_percent": {"Ga 4p": 37, "In 5p": 33, "In 5s": 5, "Ga 4s": 5, "the rest": 20}, "states_at_the_fermi_level_per_eV_per_atom_of_its_element": {"In 5s": 0.097, "In 5p": 0.64, "Ga 4s": 0.086, "Ga 4p": 0.71}}, "structure": {"cell": {"a": 16.815, "b": 6.858, "c": 6.836}, "sites": [["Mg", "4a", 0, 0, 0], ["Mg", "16g", 0.1212, 0.1745, 0.3248], ["In", "8d", 0.2297, 0, 0], ["Ga", "8f", 0, 0.1294, 0.6291]], "relaxed_in": "r²SCAN", "starting_structure": "a calculated one from the Alexandria database"}, "ground_state": {"method": "r²SCAN", "program": "our DFT code", "energy_above_hull_meV_per_atom": 54, "magnetic_order": "none"}, "notes_on_the_results": {"notes": ["Within 1.5 eV of the Fermi level the density of states, per eV and atom and averaged over about 0.1 eV, is highest (0.45) at −1.15 eV. Within 1.5 eV of the Fermi level it is lowest (0.23) at +1.30 eV."]}, "run_times": {"this_property": ["Our DFT code, r²SCAN single point with density of states (18 atoms, 180 k-points, 1,210-point k-mesh for the density of states): 94 s on 16 vCPUs (Intel Xeon)."]}}